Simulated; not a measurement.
{"formula": "MgAg7Zn4", "space_group": "P-1", "property": "Bader charges", "method": {"name": "r²SCAN, with Bader's analysis of the density", "program": "our DFT code", "known_error": "In our tests on over 100 crystals, our DFT code's and VASP's mean charges of an element differed by 0.01 e in the median, and by about 0.3 e at most, in perchlorates, where our DFT code's match a calculation with all the electrons."}, "notes": ["Sites are numbered by element in the order of the structure's list, and are given only where an element's atoms differ by 0.05 e or more.", "A Bader charge is not an oxidation state: in a salt it's usually smaller, and in an alloy it also counts how the atoms share the space.", "Our own script averages the atoms' charges, and gives any maximum of the density on a bond between two like atoms of a non-metal or metalloid to those atoms.", "Electrons between the atoms, as in an electride, count as an atom's unless the density has a maximum there."], "structure": {"cell": {"a": 5.09, "b": 5.551, "c": 7.389, "alpha": 77.44, "beta": 73.33, "gamma": 89.13}, "sites": [["Mg", "1a", 0, 0, 0], ["Ag", "1c", 0, 0.5, 0], ["Ag", "2i", 0.1741, 0.913, 0.3459], ["Ag", "2i", 0.3193, 0.3312, 0.6565], ["Ag", "2i", 0.494, 0.7494, 1.0009], ["Zn", "2i", 0.1648, 0.4199, 0.325], ["Zn", "2i", 0.348, 0.825, 0.6683]], "relaxed_in": "r²SCAN", "starting_structure": "a calculated one from the Alexandria database"}, "values": {"mean_charges_e": {"Mg": 1.57, "Ag": -0.35, "Zn": 0.22}, "charges_of_unlike_sites_e": {"Ag1": -0.47, "Ag2": -0.31, "Ag3": -0.33, "Ag4": -0.35, "Zn1": 0.28, "Zn2": 0.16}, "mean_basin_volumes_Å3": {"Mg": 6.0, "Ag": 18.9, "Zn": 14.2}}, "ground_state": {"method": "r²SCAN", "program": "our DFT code", "energy_above_hull_meV_per_atom": 21, "magnetic_order": "none"}, "run_times": {"this_property": ["Our DFT code, r²SCAN single point with Bader charges (12 atoms, 480 k-points): 48 s on 16 vCPUs (AMD EPYC)."]}}